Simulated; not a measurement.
{"formula": "BaSr3Sn2", "space_group": "Pmc2_1", "property": "Bader charges", "method": {"name": "r²SCAN, with Bader's analysis of the density", "program": "our DFT code", "known_error": "In our tests on over 100 crystals, our DFT code's and VASP's mean charges of an element differed by 0.01 e in the median, and by about 0.3 e at most, in perchlorates, where our DFT code's match a calculation with all the electrons."}, "notes": ["Sites are numbered by element in the order of the structure's list, and are given only where an element's atoms differ by 0.05 e or more.", "A Bader charge is not an oxidation state: in a salt it's usually smaller, and in an alloy it also counts how the atoms share the space.", "Our own script averages the atoms' charges, and gives any maximum of the density on a bond between two like atoms of a non-metal or metalloid to those atoms.", "The values leave out spin–orbit coupling."], "caution": "The crystal's structure or ground state is in some doubt; see the notes after the results.", "structure": {"cell": {"a": 5.43, "b": 10.134, "c": 8.721}, "sites": [["Ba", "2a", 0, 0.07, 0], ["Sr", "2a", 0, 0.3279, 0.3704], ["Sr", "2b", 0.5, 0.178, 0.6709], ["Sr", "2b", 0.5, 0.4281, 0.0436], ["Sn", "2a", 0, 0.358, 0.7614], ["Sn", "2b", 0.5, 0.147, 0.2781]], "relaxed_in": "r²SCAN", "starting_structure": "a calculated one from the Alexandria database"}, "values": {"mean_charges_e": {"Ba": 1.15, "Sr": 1.28, "Sn": -2.49}, "charges_of_unlike_sites_e": {"Sr1": 1.26, "Sr2": 1.26, "Sr3": 1.32, "Sn1": -2.52, "Sn2": -2.46}, "mean_basin_volumes_Å3": {"Ba": 34.0, "Sr": 24.6, "Sn": 66.1}}, "ground_state": {"method": "r²SCAN", "program": "our DFT code", "energy_above_hull_meV_per_atom": 4, "magnetic_order": "none"}, "notes_on_the_results": {"notes": ["The remaining notes are on the crystal's structure and ground state.", "In r²SCAN, a gap as narrow as this crystal's is often half the real one, or less."]}, "run_times": {"this_property": ["Our DFT code, r²SCAN single point with Bader charges (12 atoms, 90 k-points): 41 s on 4 vCPUs (AMD EPYC)."]}}